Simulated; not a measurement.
{"formula": "Ti4MnBi2", "space_group": "I4/mcm", "property": "a calculation that gave no result", "of": {"calculation": "small strains"}, "method": {"name": "small strains, for the crystal as relaxed in r²SCAN", "program": "The DFT code for the ground state"}, "notes": ["The remaining notes are on the crystal's structure and ground state.", "r²SCAN can give a metal moments that are too large, or that the real one lacks, and can choose the wrong order."], "structure": {"cell": {"a": 10.556, "c": 5.031}, "sites": [["Ti", "16k", 0.0821, 0.1966, 0], ["Mn", "4a", 0, 0, 0.25], ["Bi", "8h", 0.1409, 0.6409, 0]], "relaxed_in": "r²SCAN", "starting_structure": "a calculated one from the Materials Project"}, "ground_state": {"method": "r²SCAN", "program": "dft", "energy_above_hull_meV_per_atom": 0, "magnetic_order": "ferrimagnetic"}, "notes_on_the_results": {"notes": ["A strained cell's electrons did not reach self-consistency."]}, "run_times": {"this_calculation": ["r²SCAN relaxation in a fixed cell for the elastic constants, 3 runs (14 atoms, 12×12×12 k-mesh, spin-polarised, 5 steps): 13 to 22 min each on 16 vCPUs (AMD EPYC), summing to 55 min.", "r²SCAN relaxation in a fixed cell for the elastic constants, with its SCF unconverged, 4 runs (14 atoms, 12×12×12 k-mesh, spin-polarised): 12 to 27 min each on 16 vCPUs, summing to 79 min.", "Together these used 36 vCPU-hours."]}}